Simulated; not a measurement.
{"formula": "Mg2IrB6", "space_group": "Pbam", "property": "Mössbauer parameters", "of": {"nucleus": "193Ir"}, "method": {"name": "r²SCAN", "program": "dft", "known_error": "These runs use's own PAW data, which differ from the ground state's."}, "notes": ["Spin–orbit coupling is left out, which can move the gradients at and beside Ir. In our tests it moved some heavy elements' by next to nothing, and Bi's in Bi₂Se₃ by over half.", "The line was fitted to shifts from −2.26 to +0.26 mm/s, so one outside that range may be further off."], "values": {"sites": {"Ir": {"isomer_shift_mm_per_s": 0.27, "quadrupole_splitting_mm_per_s": 0.74, "Vzz_1e21_V_per_m2": 4.58, "asymmetry": 0.51, "Vzz_axis": "at 85° to its shortest bond (to B)"}}}, "structure": {"cell": {"a": 8.836, "b": 11.073, "c": 3.447}, "sites": [["Mg", "4g", 0.055, 0.1273, 0], ["Mg", "4g", 0.1749, 0.4142, 0], ["Ir", "4g", 0.1417, 0.6809, 0], ["B", "4h", 0.0193, 0.2884, 0.5], ["B", "4h", 0.0553, 0.565, 0.5], ["B", "4h", 0.0926, 0.9749, 0.5], ["B", "4h", 0.1302, 0.8192, 0.5], ["B", "4h", 0.2046, 0.2388, 0.5], ["B", "4h", 0.2446, 0.0793, 0.5]], "relaxed_in": "r²SCAN", "starting_structure": "a calculated one from the Open Quantum Materials Database"}, "ground_state": {"method": "r²SCAN", "program": "dft", "energy_above_hull_meV_per_atom": 0, "magnetic_order": "none"}, "notes_on_the_results": {"notes": ["The parameters are for atoms at rest. Velocities are for the γ ray of 73 keV. The splitting has the sign of eQVzz, for the ground level's tabulated quadrupole moment Q of +751 mb (Stone, IAEA, INDC(NDS)-0833, 2021).", "By Löwdin's projections in the DFT code, Ir's d orbitals hold 7.74 electrons, and dxy + dx²−y² − (dxz + dyz)/2 − dz² is −0.18, with z along the axis of Vzz. These counts move charge from anions to cations, so they compare only between sites with like neighbours, and to about 0.03 electron. A positive imbalance makes Vzz more positive, but uneven p orbitals, which aren't counted, often outweigh it.", "The isomer shift is against Ir metal, from the density at the nucleus by a straight line that is fitted to the measured shifts of 7 sites. So few sites make the known error itself unsure, and five of them are complex ions, which we calculated in salts of our own choice."]}, "run_times": {"this_property": ["r²SCAN single point with electric field gradients (36 atoms, 320 k-points): 79 s on 4 vCPUs (Intel Xeon).", "r²SCAN single point with electric field gradients on a coarser k-mesh as a check (36 atoms, 162 k-points): 74 s on 4 vCPUs (Intel Xeon).", "r²SCAN single point (36 atoms, 264 k-points): 21 s on 16 vCPUs (AMD EPYC).", "Together these used 16 vCPU-minutes."]}}